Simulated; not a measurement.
{"formula": "AgIn5S8", "space_group": "F-43m", "property": "lattice thermal conductivity", "of": {"temperature_K": 600}, "method": {"name": "the phonons' Boltzmann equation with three-phonon, four-phonon and isotope scattering, and wave-like tunnelling between branches, on forces from r²SCAN", "program": "The DFT code, phono3py 4.13 and FourPhonon 1.3, with our own scripts for the force constants", "known_error": "In our test of r²SCAN near 300 K on 7 crystals with such strongly damped phonons, it was typically a factor of 1.4 from the measured value, and mostly too low."}, "notes": ["The crystal is taken as perfectly ordered, and any mixing of its elements on one kind of site, as in a solid solution, would usually lower the conductivity, and greatly if their masses differ widely.", "The conductivity is a mean over directions, for the perfect lattice as it is at 0 K, whether or not that survives to this temperature.", "The force constants were fitted to the forces in 56 randomly displaced supercells, with Born charges found by perturbation theory with r²SCAN.", "The strongest bonds set the cubic forces' share, which says little of a loosely held atom.", "The carriers' medians are weighted by the heat that each mode carries, and that of the free path needn't be the product of the other two. These medians follow whichever modes still carry the heat, so more scattering can raise them.", "Branches are counted from the lowest at each wavevector.", "The phonons' mesh has 729 wavevectors, and a listed mode's share of the heat is that of all its equivalent wavevectors together. The modes nearest Γ also stand for the longer waves that the mesh misses, so their shares, and those of the lowest frequencies, depend on the mesh. The four-phonon rates are sampled at random, so the lifetime and share of a mode that is scattered mostly that way can be far off.", "Tunnelling between branches is in the conductivity, and is left out of the shares of the heat and of the medians.", "An element's sites are numbered in the order in which the structure lists them.", "Wavevectors q are in the reciprocal axes of the conventional cell.", "The remaining notes are on the crystal's structure and ground state.", "r²SCAN puts Cu's and Ag's filled d levels too high, so such a compound's gap is typically 0.6 to 1.1 eV too narrow, and can close."], "caution": "Some of these results are doubtful; see the notes after them.", "structure": {"cell": {"a": 10.882}, "sites": [["Ag", "4a", 0, 0, 0], ["In", "4c", 0.25, 0.25, 0.25], ["In", "16e", 0.6309, 0.6309, 0.6309], ["S", "16e", 0.3839, 0.3839, 0.3839], ["S", "16e", 0.8676, 0.8676, 0.8676]], "relaxed_in": "r²SCAN", "starting_structure": "a calculated one from the Materials Project"}, "values": {"conductivity_W_per_m_K": 1.2, "isotopically_pure_conductivity_W_per_m_K": 1.2, "conductivity_in_100_nm_grains_W_per_m_K": 0.88, "frequency_below_which_heat_is_carried_in_100_nm_grains_cm-1": {"50%": 36, "90%": 131}, "percent_of_heat_by_the_lowest_three_branches_in_100_nm_grains": 62, "lattice_thermal_diffusivity_mm2_per_s": 0.68, "isochoric_heat_capacity_MJ_per_m3_K": 1.76, "heat_carriers": {"median_free_path_nm": 26, "median_speed_km_per_s": 2.1, "median_lifetime_ps": 13, "percent_of_heat_capacity_that_carries_half_the_heat": 0.3}, "frequency_below_which_heat_is_carried_cm-1": {"50%": 29, "90%": 107}, "percent_of_heat_by_frequency_cm-1": {"0 to 20": 28, "20 to 40": 40, "40 to 60": 10, "60 to 80": 3, "80 to 100": 6, "100 to 120": 5, "120 to 140": 2, "140 to 160": 1, "over 160": 4}, "percent_of_heat_by_branch": {"1": 25, "2": 27, "3": 21, "4": 1, "5": 1, "6": 4, "7 to 42": 21}, "modes_that_carry_the_most_heat": [{"branch": 3, "at": "q = (1/9, 1/9, 1/9)", "equivalent_wavevectors": 8, "frequency_cm-1": 29, "speed_km_per_s": 4.8, "lifetime_ps": 21, "percent_of_heat": 13.1}, {"branch": 1, "at": "q = (1/9, 1/9, 1/9)", "equivalent_wavevectors": 8, "frequency_cm-1": 12, "speed_km_per_s": 1.9, "lifetime_ps": 80, "percent_of_heat": 7.8}, {"branch": 2, "at": "q = (1/9, 1/9, 1/9)", "equivalent_wavevectors": 8, "frequency_cm-1": 12, "speed_km_per_s": 1.9, "lifetime_ps": 80, "percent_of_heat": 7.8}, {"branch": 1, "at": "q = (2/9, 0, 0)", "equivalent_wavevectors": 6, "frequency_cm-1": 18, "speed_km_per_s": 2.4, "lifetime_ps": 45, "percent_of_heat": 5.2}, {"branch": 2, "at": "q = (2/9, 0, 0)", "equivalent_wavevectors": 6, "frequency_cm-1": 18, "speed_km_per_s": 2.4, "lifetime_ps": 45, "percent_of_heat": 5.2}, {"branch": 3, "at": "q = (2/9, 0, 0)", "equivalent_wavevectors": 6, "frequency_cm-1": 29, "speed_km_per_s": 4.1, "lifetime_ps": 14, "percent_of_heat": 4.7}, {"branch": 2, "at": "q = (2/9, 2/9, 0)", "equivalent_wavevectors": 12, "frequency_cm-1": 25, "speed_km_per_s": 2.5, "lifetime_ps": 21, "percent_of_heat": 4.0}, {"branch": 1, "at": "q = (1/3, 1/9, 1/9)", "equivalent_wavevectors": 24, "frequency_cm-1": 24, "speed_km_per_s": 2.3, "lifetime_ps": 11, "percent_of_heat": 3.6}], "heat_capacity_weighted_anharmonic_linewidth_percent_of_frequency": 6.8, "cubic_forces_at_classical_thermal_displacements_percent_of_harmonic": 28, "four_phonon_percent_of_heat_carrying_phonons_scattering": 16, "tunnelling_percent_of_conductivity": 23}, "ground_state": {"method": "r²SCAN", "program": "dft", "energy_above_hull_meV_per_atom": 0, "magnetic_order": "none"}, "notes_on_the_results": {"notes": ["The conductivity would be 15% higher without four-phonon scattering, and unchanged in the relaxation-time approximation.", "Our own correction for the longest sound waves, which phono3py's mesh samples poorly, gives 15% of the conductivity.", "The grains' walls are taken to scatter every phonon. The conductivity in grains includes 0.26 W/(m K) of tunnelling, which was calculated again with the walls' scattering added to the modes' widths.", "Tunnelling isn't calculated again for the mean values without four-phonon scattering and with one isotope of each element, but is held at 0.28 W/(m K).", "By the fitted force constants, the lowest optical mode at Γ is 47 cm⁻¹, with 85% of its kinetic energy on In (85% on In2) and 15% on S (13% on S2); and the lowest mode of the waves that double the cell, at L, is 34 cm⁻¹, moving the atoms mostly across the wavevector, with 55% of its kinetic energy on In (53% on In2), 25% on Ag and 19% on S (13% on S2). Under 40 cm⁻¹ the fit can be off by tens of cm⁻¹, and can hide a weak instability. A mode can be low because its atoms are heavy, so these shares needn't show which atom is held most loosely.", "At 600 K its phonons are strongly damped. Heat then also shifts their frequencies, which is left out, and can change the value by a third or more.", "A separate calculation of its harmonic spectrum, by frozen waves, found no imaginary mode at its own wavevectors.", "The remaining notes are on the crystal's structure and ground state.", "Learned potentials relaxed some other structures of this formula and put them higher, and DFT didn't calculate them, so one may still be lower."]}, "run_times": {"this_property": ["Drawing of randomly displaced supercells: 1 s on 4 vCPUs (AMD EPYC).", "r²SCAN single point, 60 runs: from 16 s (56 atoms, 16 k-points) to 86 s (70 atoms, 36 k-points) on 16 vCPUs, summing to 32 min.", "r²SCAN DFPT permittivity and Born charges with their ground state (14 atoms, 5×5×5 k-mesh, further k-points of its own for the field's response): 37 s on 16 vCPUs (AMD EPYC).", "phono3py and FourPhonon, phonon Boltzmann transport with three-phonon scattering and randomly sampled four-phonon processes, after a fit of force constants to given forces (14 atoms, 729 three-phonon q-points): 88 s on 16 vCPUs (Intel Xeon).", "Together these used 9.2 vCPU-hours."]}}